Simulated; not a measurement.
{"formula": "CuInF6", "space_group": "R-3", "property": "refractive index and optical absorption", "method": {"name": "r²SCAN by independent particles, moved to HSE06's gap, without excitons, local fields, phonons or spin–orbit coupling", "program": "dft", "known_error": "We have no test on magnets, and in our tests on 54 other crystals with direct gaps over 1.2 eV, it missed the refractive index measured below the gap by 3% on average."}, "notes": ["In a magnet one shift for all transitions is crude, and those within an ion's own shell, which colour many such crystals, are missing.", "Spin–orbit coupling, which is left out, may change the gap and this spectrum.", "The onsets share the error of HSE06's gap. In our tests on 44 magnetic insulators of 3d metals, HSE06 missed the measured gap, mostly an edge of absorption, by 0.7 eV on average, and was usually too wide.", "The remaining notes are on the crystal's structure and ground state.", "r²SCAN can choose the wrong magnetic order, or give one to a crystal that really has none."], "caution": "The crystal's structure or ground state is in some doubt; see the notes after the results.", "structure": {"cell": {"a": 5.01, "c": 13.77}, "sites": [["Cu", "3a", 0, 0, 0], ["In", "3b", 0, 0, 0.5], ["F", "18f", 0.0216, 0.3663, 0.7462]], "relaxed_in": "r²SCAN", "starting_structure": "a calculated one, made by putting other elements into a structure from the Materials Project or the Crystallography Open Database and relaxing it with the learned potential PET-OMat"}, "values": {"refractive_index_at_long_wavelengths": 1.65, "electronic_permittivity": 2.73, "refractive_index_at_589_nm": 1.7, "refractive_index_at_589_nm_by_polarisation": {"across c": 1.69, "along c": 1.71}, "birefringence_at_long_wavelengths": 0.021, "birefringence_at_589_nm": 0.027, "abbe_number": 19, "onset_of_direct_absorption_at_1_per_μm_eV": 4.06, "onset_above_band_gap_eV": 0.04, "onset_of_direct_absorption_at_10_per_μm_eV": 4.17, "direct_absorption_at_589_nm_per_μm": 0, "efficiency_of_an_ideal_solar_cell_0.5_μm_thick_by_direct_absorption_percent": 0.0}, "ground_state": {"method": "r²SCAN", "program": "dft", "energy_above_hull_meV_per_atom": 9, "magnetic_order": "antiferromagnetic"}, "notes_on_the_results": {"notes": ["Every transition is moved up by 1.91 eV, which makes the least direct gap 4.06 eV, as in HSE06. The band gap in HSE06 is 4.02 eV, and without phonons nothing is absorbed between the two.", "The transition across r²SCAN's least direct gap is forbidden or nearly so: its Kane energy 2|p|²/m is under 0.01 eV. No transition at that point up to 3.0 eV higher has a mean Kane energy of 1 eV.", "Up to 11 eV, the mean ε₂, smoothed, has peaks of 1.2 at 4.2 eV, 4.1 at 5.0 eV, 3.2 at 6.7 eV and 1.2 at 9.7 eV.", "The remaining notes are on the crystal's structure and ground state.", "Without a U, the gap in r²SCAN of a compound with moments on an open d shell can be several times too narrow."]}, "run_times": {"this_property": ["HSE06 single point (16 atoms, 32 k-points, spin-polarised): 19 s on 16 vCPUs (AMD EPYC).", "r²SCAN single point with independent-particle optics, 2 runs (16 atoms, 256 k-points, spin-polarised): 14 s (1 k-point for the optics, 23 empty bands) and 3.6 min (45 empty bands) on 16 vCPUs (AMD EPYC).", "Together these used 66 vCPU-minutes."]}}